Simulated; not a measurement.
{"formula": "Y3Ga5O12", "space_group": "Ia-3d", "property": "spin–orbit splittings at the band edges", "method": {"name": "r²SCAN with spin–orbit coupling", "program": "dft", "known_error": "In our tests on 11 semiconductors with no atom heavier than tellurium, r²SCAN's split-off energies were typically 5% under the measured ones (in Carrier and Wei, arXiv:cond-mat/0403409), while its gaps are usually too narrow, and its spin splittings have had only one test against measurement (Sakano et al., arXiv:1205.3005)."}, "notes": ["The bands, and so the gap, were made self-consistent with spin–orbit coupling, with no atom moved.", "The crystal has an inversion, which with time reversal keeps every level twofold, so no band's spins are split.", "The remaining notes are on the crystal's structure and ground state.", "The gap in r²SCAN is typically 20 to 30% too narrow, by our tests."], "structure": {"cell": {"a": 12.282}, "sites": [["Y", "24c", 0.125, 0, 0.25], ["Ga", "16a", 0, 0, 0], ["Ga", "24d", 0.375, 0, 0.25], ["O", "96h", 0.0276, 0.0552, 0.6499]], "relaxed_in": "r²SCAN", "starting_structure": "a measured one from the Crystallography Open Database"}, "values": {"r²SCAN_gap_without_the_coupling_eV": 4.27, "r²SCAN_gap_with_the_coupling_eV": 4.26, "valence_top_at": "Γ", "conduction_bottom_at": "Γ", "valence_spin_splitting_meV": 0, "valence_spin_splitting_coefficient_α_eV_Å": 0, "conduction_spin_splitting_meV": 0, "conduction_spin_splitting_coefficient_α_eV_Å": 0}, "measured": ["Measured: band gap 6.6 eV (garnet, 298 K)."], "ground_state": {"method": "r²SCAN", "program": "dft", "energy_above_hull_meV_per_atom": 0, "magnetic_order": "none"}, "notes_on_the_results": {"notes": ["Without the coupling, neither edge is a threefold level that lies clear of the other bands, so no split-off energy is given."]}, "run_times": {"this_property": ["r²SCAN+SOC single point with band energies (80 atoms, 3×3×3 k-mesh, with a search for the band edges over many further k-points): 78 s on 16 vCPUs (AMD EPYC)."]}}